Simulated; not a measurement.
{"formula": "Mg8Ni2In", "space_group": "C2/m", "property": "optical response and colour of a metal", "method": {"name": "r²SCAN", "program": "dft", "known_error": "In our tests on 21 metals, its reflectance near 633 nm missed the measured one by 4 percentage points in the median, but by 19 to 28 in copper, TiN and AuAl₂, and in an earlier test by 38 in VN."}, "notes": ["The spectrum is that of independent particles, without local fields or spin–orbit coupling. The free electrons' damping isn't calculated, but taken as 0.1 eV. The transitions between bands are smeared by 0.1 eV, and their lifetimes, which would smooth peaks and dips, are left out.", "A reflectance is a flat surface's at normal incidence, and the colour is that of its mirror reflection in daylight. They and ε are means over polarisations. The film is free-standing and has that mean ε, and the sunlight is AM1.5G. The sphere is far smaller than the wavelength, and a value for a range is a mean over photon energy.", "The lowest plasmon is taken as the first energy at which ε₁ rises through zero with an ε₂ under 2, or under 5 if that zero is sharp. The strongest peak of energy loss can lie far higher. Over 8 eV ε₁ often grazes zero, so the plasmon can be many eV wide, and another zero could have counted. Its energy hasn't been tested against measurement."], "values": {"unscreened_plasma_energy_of_free_electrons_eV": 4.99, "least_unscreened_plasma_energy_over_polarisations_eV": 4.14, "polarisation_of_plasmon_and_onset": "in the direction in which the crystal conducts best", "lowest_plasmon_eV": 11.91, "interband_onset_eV": null, "reflectance_percent": {"450 nm": 73, "550 nm": 74, "633 nm": 72, "650 nm": 72}, "permittivity_at_633_nm": {"ε1": -18, "ε2": 27}, "interband_ε2": {"0.5 eV": 95, "0.75 eV": 62, "1 eV": 46, "1.25 eV": 39, "1.5 eV": 38, "2 eV": 26, "3 eV": 9.9, "5 eV": 2.1}, "plasmonic_quality_−ε1/ε2_at_633_nm": 0.66, "colour_CIELAB": {"L*": 89, "a*": -1, "b*": 0, "C*": 1}, "sunlight_absorbed_by_an_opaque_piece_percent": 27, "daylight_through_a_10_nm_film_percent": 17, "width_of_hyperbolic_range_eV": 0.0, "absorption_of_a_small_sphere_in_water_um2_per_um3": {"400 to 700 nm": 11, "700 to 1350 nm": 3.4}, "mean_interband_ε2_from_800_to_2500_nm": 52}, "structure": {"cell": {"a": 14.791, "b": 4.426, "c": 6.928, "beta": 113.1}, "sites": [["Mg", "4i", 0.1181, 0, 0.4723], ["Mg", "4i", 0.1826, 0, 0.9327], ["Mg", "4i", 0.3285, 0, 0.7463], ["Mg", "4i", 0.4604, 0, 0.2677], ["Ni", "4i", 0.2982, 0, 0.3355], ["In", "2a", 0, 0, 0]], "relaxed_in": "r²SCAN", "starting_structure": "a calculated one from the Alexandria database"}, "ground_state": {"method": "r²SCAN", "program": "dft", "energy_above_hull_meV_per_atom": 40, "magnetic_order": "none"}, "notes_on_the_results": {"notes": ["The free electrons' plasma energy is 4.99 eV (5.6 along b, 5.2 nearly perpendicular to the ab plane and 4.1 at 9° from a). The plasmon is given for light polarised in the direction in which the crystal conducts best. With the transitions between bands, the lowest plasmon lies at 11.91 eV, where that polarisation's ε₁ rises through zero and ε₂, with the free electrons' part, is 0.30.", "For light polarised in the direction in which the crystal conducts best, the ε₂ of the transitions between bands is already over 1 at 0.3 eV, the lowest energy that is looked at, so no onset is given. A clear window, in which it stays under 1 just above the plasmon, is looked for only where the plasmon lies under 5 eV.", "The absorption of a small sphere of it in water has no strong, clear peak between 0.5 and 5 eV, but rises to 187 μm² per μm³ by 5 eV. The sphere's plasmon needs ε₁ near −3.5 and a small ε₂."]}, "run_times": {"this_property": ["r²SCAN single point with independent-particle optics (11 atoms, 320 k-points, 80-point k-mesh for the optics, 137 bands, k·p interpolation between the k-points): 37 s on 16 vCPUs (AMD EPYC)."]}}